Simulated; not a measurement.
{"formula": "MgCdO2", "space_group": "Cm", "property": "point defect", "of": {"defect": "Li on Mg's site", "site": ["Mg", "2a", 0, 0, 0]}, "method": {"name": "HSE06 supercell at one k-point, with the atoms held where r²SCAN left them after a search in PBEsol, and corrected for its size", "program": "VASP 6.6.1, with our DFT code for the band gap and the permittivities, and pydefect 0.10.1 for the correction", "known_error": "Only two deep acceptors' levels were checked, which were 0.06 and 0.13 eV deeper than measured; it binds localised holes less deeply than our study in r²SCAN, by up to 2 eV in the widest gaps."}, "notes": ["Charges from +1 to −1 were calculated, in a supercell of 72 atoms whose images lie 10.1 Å apart. There, at one mean-value k-point, away from Γ, VASP relaxed eleven defect structures with PBEsol, and then, with r²SCAN, the best at each charge that the defect held. A relaxation stops, often at its first step in the second functional, once it is predicted to gain under 4 meV more in the first or 8 meV in the second, and that gain is counted. One that runs out of steps may have up to 50 meV left. The size correction (after Kumagai and Oba) uses a static permittivity of 7.3 to 8.1 by axis. Of two sites it is on the one that is lowest at a charge of −1, by 0.04 eV in PBEsol. Its other charges were started only there, and on another site its levels may differ.", "This Li has no valence electron left to give once the defect's charge is −1, so at +1 the further holes are on the host's atoms. Only the nearest neighbours are listed, so longer bonds may be left out.", "The remaining notes are on the crystal's structure and ground state.", "The gap of an oxide of Zn, Cd, In or tetravalent Sn in r²SCAN is often half the real one."], "caution": "Some of these results are doubtful; see the notes after them.", "structure": {"cell": {"a": 11.229, "b": 3.363, "c": 5.952, "beta": 99.67}, "sites": [["Mg", "2a", 0, 0, 0], ["Mg", "2a", 0.2581, 0, 0.7583], ["Cd", "2a", 0.5074, 0, 0.5137], ["Cd", "2a", 0.7488, 0, 0.2342], ["O", "2a", 0.0811, 0, 0.7308], ["O", "2a", 0.3088, 0, 0.4593], ["O", "2a", 0.549, 0, 0.1668], ["O", "2a", 0.8222, 0, 0.9148]], "relaxed_in": "r²SCAN", "starting_structure": "a calculated one from the Alexandria database"}, "values": {"host_band_gap_eV": 2.42, "stable_charges": [1, 0, -1], "transition_levels": [{"charges": "+1/0", "above_valence_band_eV": 0.56, "below_conduction_band_eV": 1.86}, {"charges": "0/-1", "above_valence_band_eV": 0.6, "below_conduction_band_eV": 1.82}]}, "ground_state": {"method": "r²SCAN", "program": "our DFT code", "energy_above_hull_meV_per_atom": 121, "magnetic_order": "none"}, "notes_on_the_results": {"notes": ["VASP then ran HSE06 on three of the defect's structures and on the perfect cell, with the atoms held. Those are the states that were stable in r²SCAN or might become so, and the hybrid hasn't tested any other charge. The valence-band top is the perfect cell's highest level, moved by r²SCAN's step from its k-point to the true top, and the gap of 2.4 eV is HSE06's by our DFT code.", "As the Fermi level rises through the gap, the defect's charge goes from +1 to 0, then −1. (+1/0) lies 0.56 eV above the valence-band top and 1.86 eV below the conduction-band bottom. (0/−1) lies 0.60 eV above the valence-band top and 1.82 eV below the conduction-band bottom.", "Counting from the valence-band top, the study from r²SCAN's energies, in the same gap, has (+1/0) unsettled at 0.02 eV; (0/−1) at 0.88 eV. That study's energy at a charge of 0 isn't plain r²SCAN's, whose self-interaction tends to spread a carrier. The trapped hole's energy is taken from its orbital, as calculated in the same structure without that carrier.", "At a charge of −1, it has 4 O at 1.99 to 2.03 Å, where Mg had 4 O at 1.98 Å. At a charge of 0, with one unpaired electron and 54% of the atoms' spin on one O, it has 4 O at 1.96 to 2.13 Å, where Mg had 4 O at 1.98 Å. At a charge of +1, it has 4 O at 1.88 to 1.96 Å, where Mg had 4 O at 1.98 Å, and lies 0.4 Å off the site, and 2 O atoms have moved 0.8 to 0.9 Å off their sites, and two O have formed a bond of 1.51 Å.", "With self-interaction taken out, the study in r²SCAN traps a hole 0.88 eV from the valence-band top, at a charge of 0. Methods can differ by half an eV or more on such a carrier, even on one structure.", "The charge 0 is stable by only 0.02 eV, which is within this method's error, so it may not be stable at all. In the study in r²SCAN, the last hole at a charge of +1 is bound hardly more deeply, if at all, than one that traps itself in the perfect crystal, which gains perhaps 0.16 eV with its self-interaction avoided. So it may belong or pass to the host, and that charge may not be stable. HSE06 often makes so wide a gap too narrow, by a few tenths of an eV or, in the widest, by over 2 eV, so levels may lie further from one edge or both than is given, and one just inside the true gap may be missed.", "The remaining notes are on the crystal's structure and ground state.", "Another structure of this formula, one from OQMD in space group R-3m, lies 62 meV per atom below the crystal."]}, "run_times": {"this_property": ["Our DFT code, r²SCAN single point (8 atoms, 80 k-points): 5 s on 4 vCPUs (AMD EPYC).", "Our DFT code, HSE06 single point (8 atoms, 128 k-points): 41 s on 16 vCPUs (AMD EPYC).", "Our DFT code, r²SCAN single point with band energies (8 atoms, 225 k-points, bands at 4 k-points): 7 s on 4 vCPUs (AMD EPYC).", "Our DFT code, r²SCAN DFPT Γ-point phonons, permittivity and Born charges with their ground state (8 atoms, 216 k-points, further k-points of its own for the field's response): 83 s on 16 vCPUs (AMD EPYC).", "pydefect, finite-size charge corrections, 19 runs: 2 to 4 s each on 4 vCPUs (AMD EPYC), summing to 46 s.", "Its runs, timed or not, include those on the perfect crystal, and the semilocal search for the defect's structures."]}}